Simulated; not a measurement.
{"formula": "Ca4BiAsO", "space_group": "I4mm", "property": "piezoelectric response", "method": {"name": "r²SCAN, from the Berry phases and stresses of strained cells, the Born charges and the vibrations at Γ, at 0 K", "program": "dft", "known_error": "In our tests of r²SCAN on three crystals like wurtzite, d₃₃ was 2 to 20% from the measured one, and a soft crystal's coefficients, or those whose electrons' and atoms' parts largely cancel, can be much further off."}, "notes": ["The coefficients are the independent ones of one domain, in Voigt's notation, with x along a and y in the plane of a and b. e is for a held strain, and d for a free crystal. Both change sign in the inverted crystal.", "The values leave out spin–orbit coupling.", "The remaining notes are on the crystal's structure and ground state.", "Without spin–orbit coupling, the gap in r²SCAN of a compound of Pb, Bi or Po can be far wider than the real one, as it is in PbTe and Bi₂Te₃.", "With spin–orbit coupling a gap in r²SCAN is usually too narrow, so it needn't be nearer the real one than the gap without."], "values": {"largest_longitudinal_e_C_per_m2": 0.69, "largest_longitudinal_d_pC_per_N": 9.0, "largest_shear_d_pC_per_N": 8.5, "size_of_hydrostatic_d_pC_per_N": 5.3, "largest_longitudinal_g_mV_m_per_N": 66.0, "largest_thickness_coupling_k2_percent": 4.1, "largest_shear_thickness_coupling_k2_percent": 1.8, "largest_clamped_film_e31f_C_per_m2": 0.26, "largest_harvesting_figure_GPa": 0.42, "e_C_per_m2": {"e15": -0.02, "e31": -0.03, "e33": 0.69}, "d_pC_per_N": {"d15": -0.5, "d31": -1.9, "d33": 9.0}, "elastic_constants_GPa": {"C11": 111, "C12": 28.4, "C13": 25.0, "C33": 87.0, "C44": 34.3, "C66": 43.1}}, "structure": {"cell": {"a": 4.613, "c": 16.346}, "sites": [["Ca", "2a", 0, 0, 0], ["Ca", "2a", 0, 0, 0.348], ["Ca", "4b", 0, 0.5, 0.1556], ["Bi", "2a", 0, 0, 0.8023], ["As", "2a", 0, 0, 0.5283], ["O", "2a", 0, 0, 0.142]], "relaxed_in": "r²SCAN", "starting_structure": "a calculated one from the Open Quantum Materials Database"}, "ground_state": {"method": "r²SCAN", "program": "dft", "energy_above_hull_meV_per_atom": 2, "magnetic_order": "none"}, "notes_on_the_results": {"notes": ["The longitudinal e is largest in size along c, at +0.69 C/m². Of that, −0.13 comes from the electrons with the atoms held, and +0.82 from the atoms' shifts.", "A plate's most nearly longitudinal thickness vibration has a coupling k² of up to 4.1%, with the plate's normal along c. Along it, the static permittivity with the cell held is 14.8, and the stiffness against stretching is 87 GPa. A shear thickness vibration's k² is up to 1.8%, with the normal along (x, y, z) = (0.54, 0.00, 0.84). Its motion is along (x, y, z) = (0.80, 0.00, −0.60), with an e of 0.31 C/m² in size and a stiffness at zero field of 36.1 GPa. The static permittivity along that normal is 16.5.", "In a film that its substrate holds in the plane, the transverse coefficient e₃₁,f, which is the charge on its faces for a stretch in the plane, is up to 0.26 C/m² in size, with the film's normal along any direction 58° from c. With that normal, e₃₁,f is +0.26 C/m² for a stretch along (x, y, z) = (−0.53, 0.00, 0.85) if the normal lies between x and z, against −0.04 for one across that. Of the +0.26, −0.10 comes from the electrons with the atoms held, and +0.36 from the atoms' shifts. The harvesting figure e₃₁,f²/ε is up to 0.42 GPa, with the normal along any direction 57° from c, where the film's relative permittivity is 18.9.", "In size, the largest longitudinal d is 9.0 pC/N, along c. The largest voltage coefficient g of a plate with electrodes on its faces, which is d over the free crystal's permittivity, both along its normal, is 66.0 mV m/N, along c. The largest shear coefficient of any cut is 8.5 pC/N in size, with the field along any direction 35° from c, and the shear in a plane that contains the field. The hydrostatic coefficient, which is the polarisation that an equal pressure on all sides gives, is 5.3 pC/N in size. For a field along the polar axis, in whichever sense gives the larger result, the least of the three principal strain coefficients is −1.9 pC/N."]}, "run_times": {"this_property": ["r²SCAN DFPT Γ-point phonons, permittivity and Born charges with their ground state (7 atoms, 100 k-points, 600-point k-mesh for the density and further k-points of its own for the field's response): 55 s on 16 vCPUs (AMD EPYC).", "r²SCAN single point with Berry-phase polarisation, 5 runs (7 atoms, 7×7×7 k-mesh): 15 to 37 s each on 4 vCPUs (AMD EPYC), summing to 2.2 min.", "Together these used 23 vCPU-minutes."]}}